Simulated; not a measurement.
{"property": "capture of carriers at a defect's level", "host": "α-Al₂O₃", "formula": "Al2O3", "space_group": "R-3c", "defect": "Ca on a site of Al next to an interstitial H", "symbol": "Ca_Al–H_i", "level": "(-1/-2)", "method": "Every value is calculated by DFT, and not measured, in our plane-wave PAW DFT code. Each is under its method's name: the screened hybrid HSE06; DD-r²SCAN, which is r²SCAN with a share of 1/ε∞ = 0.322 of unscreened exact exchange; the middle-range hybrid HISS; or plain r²SCAN, whose gap is too narrow. The cell has 190 sites, on r²SCAN's lattice, with one mean-value k-point and smooth cutoffs centred on 510 eV (HSE06 and HISS) and 540 eV (DD-r²SCAN and r²SCAN). Each charge's start came from a search of many sites, shapes and spins in r²SCAN and HSE06, on an earlier build. HSE06 relaxed those starts. To find two states that a downhill path joins, one charge's structure is then given the other charge and relaxed. Each method relaxed both states at those spins, and followed each along the line through the minima, with closed shells kept unpolarised. Lower electronic states were searched for at both minima's structures, and not at the other points. The points take a looser SCF tolerance than the default, which moved a test's energy by under 0.2 meV. Where the carrier leaves its orbital on the defect, the difference of the two curves is extended as a straight line. Levels have Kumagai and Oba's correction (Phys. Rev. B 89, 195205), and count from that method's own band edges. The ions beyond the cell are added, as a second vibration that a point charge displaces, to the relaxation energies, Huang–Rhys factors, light, barriers and cross-sections. Cross-sections follow Alkauskas, Yan and Van de Walle (Phys. Rev. B 90, 075202), on each method's anharmonic curves. All take HSE06's electron–phonon coupling with the bands within 26 meV of the edge, uncorrected for the cell's charge, and a point charge's Sommerfeld factor at HSE06's harmonic mean mass. That analysis is by our own code. There is no spin–orbit coupling, dispersion term, vibrational entropy or narrowing of the gap by vibrations.", "lab_check": {"result": "This kind missed most of the marks that were set before it was compared with measurements. Only its levels passed. The figures are HSE06's, mostly for Si, Ge and GaN, and no gate oxide or silicon nitride was checked.", "levels": "Passed in HSE06 and DD-r²SCAN, and missed in the other two. 55 of 57 were found, and missed by 0.13 eV on average (10% of the gap), and by up to 0.67. DD-r²SCAN's missed by 0.13, HISS's by 0.18 and r²SCAN's by 0.28. Differences within a host missed by 0.14 eV, which is 90% of their mean size, though those over 0.2 eV had the right sign in 93% of pairs. The only three in oxides (Ga₂O₃ and ZnO) were all about 0.4 eV too shallow (34 to 71% of their depth). HSE06's gaps of GaN and AlN are 8% too narrow, and the other hybrids' 5 to 16% too wide. Oxides' gaps may be further off.", "relaxation_energies": "Missed. 20 were too large by 0.17 eV on average (53% of the measured mean), as an offset and not a factor, and the other hybrids' were larger still. In GaN about 0.07 eV of that comes from how the measured ones are defined. Changes within a host were good to 28%, and those over 0.1 eV had the right sign in 96% of pairs. Ten phonon energies were 37% too low, largely as they leave out the ions beyond the cell.", "light": "Missed. All 16 energies were too low, by 0.45 eV on average (17%; DD-r²SCAN's missed by 12% and HISS's by 11%) and by up to 1.3 in ZnO, though changes over 0.2 eV within a host all had the right sign. Ten widths in GaN were within 11% on average, but their order was unreliable.", "cross_sections": "Missed badly. 30 of 44 got a value. The 16 that release under three times their relaxation energy were off by a median factor of 10, and by up to 10⁵. The other 14 were off by a median factor of about 6,000, and by up to 10¹⁰ or more, nearly all too low, as were all 7 at attractive centres.", "barriers": "Missed. The cross-sections' own had a value for only 11, which missed by 0.02 eV on average, or as much as their size. Of the 16 classical barriers on the curves, 8 were under 0.1 eV, and the rest were 0.12 to 2.3 eV. So a high barrier or a small cross-section here doesn't show that the real capture is slow."}, "known_error": "A random sample, of 69 levels of 25 defects, was repeated in HSE06 in a cell about twice as large, at one k-point. In gaps over 2 eV the levels moved by 0.3% of the gap on average, the relaxation energies by 1.5% of their mean and the barriers by 5% of theirs. In narrower gaps those were 1.3%, 7% and 27%, the last mostly in a few cases. Cross-sections typically moved under twofold, but at worst by over 10⁵ (in Ge). By the later, fuller set of those repeats, about one in nine distances between the minima, and one in seven Huang–Rhys factors, moved by 10% or more. Searching 26 crossings in all coordinates changed their barriers by about 20% of their mean, and lowered 5 by over 0.1 eV. In a small cell, VASP's HSE06 repeated 172 sums of the two relaxation energies to 0.3% of their mean in the wider gaps, and to 0.5% in the narrower. In one more it ended in another electronic state, and was 55% higher. A barrier that rests on an extended curve is rough. Searching 61 defects again, with three times the random moves, found a lower state at 7 of their 183 stable charges (4%).", "definitions": "Q is the mass-weighted distance along the straight line from the higher charge's minimum (x = 0) to the lower's (x = 1). A charge's relaxation energy is its energy at the other's structure above its own minimum. Its phonon energy is from the cell's curvature along Q about that minimum, and its Huang–Rhys factor counts the phonons in its relaxation. A barrier on the curves is the least classical energy at which the two states meet, with the carrier at its band's edge. Tunnelling or a crossing off the line can make a real activation energy far lower, and a repulsive centre's field adds to it. Marcus's is (released − λ)²/4λ, for the mean relaxation energy λ, where the two are within twofold. A capture is inverted if it releases more than the final charge's relaxation energy. Light's energies are vertical ones, between the level and that band's edge. They're given where they lie in the gap and both charges keep the carrier on the defect, and don't show that it glows. A width is at half height, for a Gaussian. It takes one vibration along the line for all those in the cell, and so is narrower than they would give wherever soft and stiff ones both take part. A cross-section is for direct capture by many phonons alone, into one final structure, and is the coefficient over √(3kT/m), with the density-of-states mass. It leaves out capture through excited or hydrogen-like states, other vibrations, Auger capture and light, so a real one can be far larger. The carrier is taken to be in its band, though many oxides trap holes by themselves. A host's atom between the sites, with an empty site beside it, has sometimes just swung aside by about 1 Å, with its bonds whole. A small v is a vacancy.", "notes_with_values_in_HSE06_unless_they_name_another_method": ["Some of these results are doubtful; see the notes after them."], "band_gap_eV": {"HSE06": 8.11, "DD-r²SCAN": 10.15, "HISS": 9.45, "r²SCAN": 7.15}, "level_above_valence_band_eV": {"HSE06": 4.92, "DD-r²SCAN": 6.05, "HISS": 5.56, "r²SCAN": 4.19}, "distance_between_the_minima_u½Å": {"HSE06": 2.14, "DD-r²SCAN": 2.2, "HISS": 2.22, "r²SCAN": 2.11}, "longest_move_of_an_atom_Å": {"HSE06": 0.29, "DD-r²SCAN": 0.3, "HISS": 0.3, "r²SCAN": 0.29}, "part_of_each_relaxation_energy_from_ions_beyond_the_cell_eV": 0.39, "states": [{"charge": -1, "net_spin_μB": 1, "structure_in_HSE06": "One Ca lies on a 6-fold site of Al, with 1 H at 1.94 Å and 6 O at 2.10 to 2.22 Å. One H lies between the sites, with 1 Al at 1.83 Å, 1 Ca at 1.94 Å and 3 O at 1.97 Å. Those two atoms are 1.94 Å apart.", "relaxation_energy_eV": {"HSE06": 2.04, "DD-r²SCAN": 2.22, "HISS": 2.24, "r²SCAN": 1.95}, "phonon_energy_meV": {"HSE06": 55, "DD-r²SCAN": 57, "HISS": 56, "r²SCAN": 55}, "Huang_Rhys_factor": {"HSE06": 33.0, "DD-r²SCAN": 36.0, "HISS": 36.0, "r²SCAN": 32.0}}, {"charge": -2, "net_spin_μB": 0, "relaxation_energy_eV": {"HSE06": 2.11, "DD-r²SCAN": 2.25, "HISS": 2.28, "r²SCAN": 2.05}, "phonon_energy_meV": {"HSE06": 60, "DD-r²SCAN": 61, "HISS": 61, "r²SCAN": 60}, "Huang_Rhys_factor": {"HSE06": 32.0, "DD-r²SCAN": 34.0, "HISS": 35.0, "r²SCAN": 31.0}}], "electron_capture": {"reaction": "Ca_Al–H_i(-1) + e⁻ → Ca_Al–H_i(-2)", "centre": "repulsive", "energy_released_eV": {"HSE06": 3.19, "DD-r²SCAN": 4.09, "HISS": 3.88, "r²SCAN": 2.96}, "Marcus's_barrier_eV": {"HSE06": 0.15, "DD-r²SCAN": 0.39, "HISS": 0.29, "r²SCAN": 0.11}, "emitted_light_eV": {"HSE06": 1.08, "DD-r²SCAN": 1.84, "HISS": 1.6, "r²SCAN": 0.91}, "its_width_at_0_K_eV": {"HSE06": 0.84, "DD-r²SCAN": 0.87, "HISS": 0.87}, "absorbed_light_that_frees_the_carrier_eV": {"HSE06": 5.23, "DD-r²SCAN": 6.31, "HISS": 6.12, "r²SCAN": 4.91}, "direct_multiphonon_cross_section_at_300_K_cm²": {"HSE06": 1.2e-17, "DD-r²SCAN": 5.1e-20, "HISS": 4.3e-19, "r²SCAN": 2.9e-17}, "its_range_among_the_hybrids_in_decades": 2.4, "in_HSE06": {"coupling_eV_per_u½Å": 0.089, "coupling_taken_at": "Ca_Al–H_i(-2)", "Sommerfeld_factor_at_300_K": 0.011, "coefficient_at_300_K_cm³_per_s": 2.3e-10, "cross_section_cm²": {"150 K": 2.2e-18, "450 K": 3.5e-17}, "its_activation_energy_near_300_K_eV": 0.07}}, "hole_capture": {"reaction": "Ca_Al–H_i(-2) + h⁺ → Ca_Al–H_i(-1)", "centre": "attractive", "energy_released_eV": {"HSE06": 4.92, "DD-r²SCAN": 6.05, "HISS": 5.56, "r²SCAN": 4.19}, "barrier_rests_on_an_extended_curve_in": "DD-r²SCAN", "barrier_on_the_curves_eV": {"DD-r²SCAN": "over 2.5"}, "Marcus's_barrier_eV": {"HSE06": 0.98, "DD-r²SCAN": 1.63, "HISS": 1.21, "r²SCAN": 0.6}, "emitted_light_eV": {"HSE06": 2.88, "DD-r²SCAN": 3.84, "HISS": 3.32, "r²SCAN": 2.24}, "its_width_at_0_K_eV": {"HSE06": 0.83, "DD-r²SCAN": 0.87, "HISS": 0.87, "r²SCAN": 0.8}, "absorbed_light_that_frees_the_carrier_eV": {"HSE06": 7.03, "DD-r²SCAN": 8.31, "HISS": 7.85, "r²SCAN": 6.24}, "doubts_on_the_cross_section": "An attractive centre often captures much faster through its hydrogen-like states.", "direct_multiphonon_cross_section_at_300_K_cm²": {"HSE06": 2.5e-22, "DD-r²SCAN": "under 1e-24", "HISS": 4.3e-24, "r²SCAN": 2.3e-19}, "in_HSE06": {"coupling_eV_per_u½Å": 0.048, "coupling_taken_at": "Ca_Al–H_i(-1)", "Sommerfeld_factor_at_300_K": 31.0, "coefficient_at_300_K_cm³_per_s": 2e-15, "cross_section_cm²": {"150 K": 1.4e-22, "450 K": 1.2e-21}, "its_activation_energy_near_300_K_eV": 0.07}}, "agreement_between_methods": {"the_level_lies": {"in the gap's upper half": "HSE06, DD-r²SCAN, HISS and r²SCAN"}, "the_lower_barrier_on_the_curves_is": {"the electron's": "HSE06, DD-r²SCAN, HISS and r²SCAN"}, "the_electron's_capture_is": {"inverted": "HSE06, DD-r²SCAN, HISS and r²SCAN"}, "the_hole's_capture_is": {"inverted": "HSE06, DD-r²SCAN, HISS and r²SCAN"}, "range_of_λ_among_the_hybrids_as_percent_of_its_mean": 9}, "atoms_in_HSE06": {"orbital_that_takes_the_carrier": "By Löwdin's projections at x = 0.5 and one k-point, which can make like atoms differ, it has 55% on H1 (mostly s), 8% on O1 (mostly p), 8% on O2 (mostly p), 8% on O3 (mostly p) and 5% on Al1 (mostly p), and 1% on the half of the atoms that is furthest from the defect.", "bonds_and_near_distances_that_change_most_Å_from_-1_to_-2": ["Al1–H1 1.830 → 1.552", "Al1–O12 1.953 → 2.148", "O11–Al1 1.953 → 2.148", "O10–Al1 1.953 → 2.148", "Ca1–H1 1.938 → 1.837", "Al2–O3 1.954 → 1.875"], "columns": "atom | place at x = 0, in Å from the defect's middle | move to x = 1, in Å | moments at x = 0 and 1, in μB | Bader charges likewise", "nearest_atoms": ["Ca1 | 0.00 0.00 0.97 | 0.00 0.00 -0.09 | 0.11 0.00 | 1.49 1.48", "H1 | 0.00 0.00 -0.97 | 0.00 0.00 0.01 | 0.41 0.00 | -0.07 -0.72", "Al1 | 0.00 0.00 -2.80 | 0.00 0.00 0.29 | 0.06 0.00 | 2.58 2.56", "O1 | 1.70 -0.10 -1.96 | 0.14 0.00 -0.05 | 0.08 0.00 | -1.70 -1.73", "O2 | -0.94 -1.42 -1.96 | -0.07 -0.12 -0.05 | 0.08 0.00 | -1.70 -1.73", "O3 | -0.76 1.52 -1.96 | -0.07 0.12 -0.05 | 0.08 0.00 | -1.70 -1.73", "O4 | -1.95 0.13 0.19 | -0.05 0.00 0.02 | 0.03 0.00 | -1.67 -1.68", "O5 | 1.09 1.62 0.19 | 0.02 0.04 0.02 | 0.03 0.00 | -1.67 -1.68", "O6 | 0.86 -1.75 0.19 | 0.03 -0.04 0.02 | 0.03 0.00 | -1.67 -1.68", "O7 | -0.73 -1.38 2.54 | 0.00 0.01 -0.02 | 0.00 0.00 | -1.69 -1.69", "O8 | -0.83 1.32 2.54 | 0.01 0.00 -0.02 | 0.00 0.00 | -1.69 -1.69", "O9 | 1.56 0.06 2.54 | -0.01 -0.01 -0.02 | 0.00 0.00 | -1.69 -1.69", "O10 | 0.73 -1.26 -4.10 | 0.00 -0.01 0.02 | 0.00 0.00 | -1.73 -1.72", "O11 | 0.73 1.26 -4.10 | 0.01 0.01 0.02 | 0.00 0.00 | -1.73 -1.72", "O12 | -1.46 0.00 -4.10 | -0.01 0.01 0.02 | 0.00 0.00 | -1.73 -1.72", "Al2 | 0.01 2.76 -3.26 | -0.01 -0.01 -0.01 | 0.00 0.00 | 2.59 2.59"]}, "curves_in_HSE06": {"columns": "x | Q in u½Å | the cell's energy in eV above its own minimum, of Ca_Al–H_i(-1) | of Ca_Al–H_i(-2). Brackets mark a point that the curve leaves out, as one charge's electrons are changing their state there or before it, and a dash one that wasn't obtained.", "points": ["-1.21 | -2.59 | 2.608 | (6.969)", "-0.90 | -1.92 | 1.407 | 5.398", "-0.59 | -1.27 | 0.606 | 4.005", "-0.29 | -0.62 | 0.143 | 2.748", "0.00 | 0.00 | 0.000 | 1.716", "0.25 | 0.53 | 0.104 | 0.998", "0.50 | 1.07 | 0.413 | 0.459", "0.75 | 1.60 | 0.926 | 0.119", "1.00 | 2.14 | 1.643 | 0.000", "1.27 | 2.73 | 2.666 | 0.154", "1.80 | 3.84 | 5.282 | 1.419", "2.06 | 4.40 | (6.862) | 2.623"]}, "host_crystal": {"primitive_cell_Å": ["-4.7596 0.0000 0.0000", "2.3798 -4.1219 0.0000", "-2.3798 1.3740 4.3321"], "supercell_matrix": [[-2, -3, -1], [0, 2, -1], [3, 0, -1]], "nearest_image_Å": 12.7, "means_over_directions_in_r²SCAN": {"optical_permittivity": 3.1, "static_permittivity": 10.1, "mean_longitudinal_optical_phonon_meV": 108}, "masses_of_one_band_and_valley_in_HSE06": {"electron": {"density_of_states": 0.38, "harmonic_mean": 0.38}, "hole": {"density_of_states": 2.1, "harmonic_mean": 0.9}}}, "notes_on_the_results": {"notes_with_values_in_HSE06_unless_they_name_another_method": ["This Ca_Al–H_i(-1) lies 0.12 eV above the lowest that was found at that charge, and so is metastable. The level between the two charges' lowest states is at 5.04 eV from the valence band's edge.", "Ca_Al–H_i(-1) is never the lowest charge (a negative U), by at least 0.91 eV: 0 and -2 are equal at 5.95 eV from the valence band's edge.", "In the search for starts this pair at -2 lay above its separated parts at every Fermi level, so there it isn't bound, and would last only while they can't move."]}, "run_times": ["HSE06 relaxation and search for lower electronic states in our DFT code, 4 runs (191 atoms): 20 to 24 s each on one H100.", "HSE06 in our DFT code: both charges' relaxations, the points of both curves, and the searches for lower electronic states (191 atoms): 164 s on one H100.", "HSE06 relaxation of the perfect supercell, and band edges in the primitive cell, in our DFT code (190 atoms): 22 s on one H200.", "HSE06 electron–phonon couplings with the band edges in our DFT code (191 atoms): 114 s on one H100.", "DD-r²SCAN in our DFT code: both charges' relaxations, the points of both curves, and the searches for lower electronic states (191 atoms): 181 s on one H100.", "DD-r²SCAN relaxation of the perfect supercell, and band edges in the primitive cell, in our DFT code (190 atoms): 14 s on one H200.", "HISS in our DFT code: both charges' relaxations, the points of both curves, and the searches for lower electronic states (191 atoms): 194 s on one H100.", "HISS relaxation of the perfect supercell, and band edges in the primitive cell, in our DFT code (190 atoms): 28 s on one H200.", "r²SCAN in our DFT code: both charges' relaxations, the points of both curves, and the searches for lower electronic states (191 atoms): 608 s on 32 vCPUs (AMD EPYC 9755).", "r²SCAN relaxation of the perfect supercell, and band edges in the primitive cell, in our DFT code (190 atoms): 12 s on 32 vCPUs (AMD EPYC)."]}